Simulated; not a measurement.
{"subject": "Si₃Ge with Pb on 2.08% of the Si sites (7.5×10²⁰ cm⁻³)", "series": ["Dopants on 2.08% of the Si sites of Si₃Ge (7.5×10²⁰ cm⁻³)", "Pb on Si in Si₃Ge"], "host": {"name": "Si₃Ge", "space_group": "P-4m2", "conventional_vectors_ang": {"a": [0.0, -3.886, 0.0], "b": [3.886, 0.0, 0.0], "c": [0.0, 0.0, 5.493]}, "about": "Its lattice was relaxed beforehand in our DFT code, with r²SCAN. It's an ordered model of an alloy whose real crystals are usually disordered.", "conduction_edge_at": "M", "valence_edge_at": "Γ"}, "cell": {"about": "One neutral dopant in a periodic cell with the undoped lattice, so the dopants form an ordered array, all of them substitutional, with no pairs, clusters or compensating defects. It doesn't show whether so much can be dissolved, or how much of it would be active in a real sample. In particular, one neutral dopant can't form a negative DX centre by taking another's electron.", "formula": "Ge16Si47Pb", "nearest_dopants_apart_ang": 11.0, "vectors_ang": [[0.0, 0.0, -10.985], [7.771, 7.771, 5.493], [7.771, -7.771, -5.493]]}, "structure": {"method": "r²SCAN in VASP 6.6.1 (our patched build), on a k-mesh of 3×3×3, through Γ, with our own optimiser. PBEsol first relaxed 12 starts with no symmetry in a cell of 64 atoms: the dopant on each of the 2 distinct sites, and on the best one or two, with its neighbours moved out or in, with a bond broken in either of two ways, and shaken. r²SCAN then relaxed the lowest few there, each with the symmetry that it nearly had, and the best once more with no symmetry and a bond stretched. A form with less symmetry is taken only if it's lower by about 0.03 eV. In r²SCAN, a dopant whose valence differs from the replaced atom's began with a moment, and unless one is given lost it, or was lower without it. A hybrid's own relaxation, which wasn't run, might trap a carrier that this leaves free.", "site": "Si 2g, beside 2 Si and 2 Ge", "point_group": "mm2", "keeps_the_site's_symmetry": true, "dopant's_move_ang": 0.0, "bonds_ang": ["Si 2.581", "Si 2.581", "Ge 2.615", "Ge 2.615"], "the_replaced_atom's_bonds_ang": ["Si 2.362", "Si 2.362", "Ge 2.396", "Ge 2.396"], "atoms_near_the_dopant_ang": ["Pb 0.000 0.000 0.000", "Si 2.122 0.000 1.468", "Si -2.122 0.000 1.468", "Ge 0.000 -2.115 -1.537", "Ge 0.000 2.115 -1.537", "Si 1.972 -1.961 2.732", "Si -1.972 -1.961 2.732", "Si -1.972 1.961 2.732", "Si 1.972 1.961 2.732", "Si 0.000 3.923 -0.002", "Si 0.000 -3.923 -0.002", "Si 3.934 0.000 -0.005", "Si -3.933 0.000 -0.005", "Si 1.965 -1.967 -2.856", "Si -1.965 -1.967 -2.856", "Si -1.965 1.967 -2.856", "Si 1.965 1.967 -2.856"], "other_forms": [{"energy_over_it_eV": 0.12, "site": "Si 1c, beside 4 Si", "point_group": "-42m", "keeps_the_site's_symmetry": true, "dopant's_move_ang": 0.0, "bonds_ang": ["Si 2.578", "Si 2.578", "Si 2.578", "Si 2.578"]}], "notes": ["Another site or form lies close, and the other methods might prefer it."]}, "lattice_strain": {"method": "r²SCAN in VASP 6.6.1 (our patched build): the doped cell's stress, less the undoped cell's and corrected for the plane waves' cutoff and the forces left on its atoms, over the host's stiffness. This is the strain that would free the cell, to first order, averaged over the dopant's orientations. It includes the free carriers' own effect. The bands below are at the undoped lattice, and the gap's further change is the undoped host's under this strain, in r²SCAN.", "known_error": "Against measured lattices, for 17 dopants in Si, Ge, diamond, GaAs, GaSb and two oxides, the median error in the strain over the dopants' density was 0.25 Å³, or 9%, with every sign right, which passed our check. In those oxides, Nb's in SrTiO₃ was 1% too large, and Sn's in In₂O₃ 37% too small. It has no layered host.", "mean_linear_strain_percent": 0.378, "by_axis_percent": {"across c": 0.378, "along c": 0.378}, "linear_strain_over_the_dopants'_density_ang3": 5.02, "gap's_further_change_eV": 0.023}, "bands": {"method": "Each method is a self-consistent run in VASP 6.6.1 (our patched build) on the structure above, with a Gaussian smearing of 0.08 eV and no spin–orbit coupling. Our own script unfolds its orbitals by projecting them on the host's Bloch states. A doped cell's band edge is where most of the weight of the host's edge state has gone, so the dopant's own states may lie in the gap beyond it. Where the dopant splits degenerate states, an edge or valley is the mean of those that fold onto one k-point of the cell. Changes are from the same cell with no dopant, and an edge's own shift is against the mean potential at the cores of the host's atoms beyond the dopant's neighbours. A share on an atom is that of the weight within all the atoms' spheres. Carriers count as free where over half of their orbital (or 35%, if that gives a whole number of them) lies on the host's few states nearest the edge, or nearly all on its nearest dozen, and the edge itself holds some. Two filled orbitals that share one such state evenly count as one. The plane waves reach 330 eV, with the PAW files Ge_GW, Pb_d_GW and Si_GW. HSE06 takes Pb_d for the dopant. The array folds host states near the conduction edge onto each other, and the dopant's self-consistent potential mixes them. The scattering potential is the root-mean-square matrix element between those that first become nearly level, about 0.21 eV from the edge and 0.57 Å⁻¹ apart, times the cell's volume. Where a second band is nearly level at the same wavevector, the mean includes the element with it too, which may be zero by symmetry. In the Born approximation the rate of scattering between them goes as its square. It isn't a mobility, and says nothing of scattering between other states. It's left out where the dopant mixes them strongly with further levels.", "known_error": "For 11 isovalent dopants in tetrahedral hosts and In₂O₃, HSE06's change of gap, with the lattice free, always had the measured sign, and a median error of 0.02 eV, or 18% (15 to 34% in the meta-GGAs). It missed our check on the differences between one host's dopants. In our tests on F in ZnO and Al in Si, a cutoff of 620 eV with finer grids moved the meta-GGAs' change of gap, Fermi level and mass by at most 1%. For Al in 54 atoms of Si, a finer k-mesh moved HSE06's by 3%, 1% and under 1%. The array's shape matters. For 147 dopants in two shapes of cell, scaled to one concentration, r²SCAN's change of gap differed by a median of 0.012 eV (28% of it), and for one in ten by over 0.04 eV, or more than its own size.", "HSE06, a screened hybrid": {"k_mesh": "2×2×2, shifted off Γ", "spin": "It was run without spin.", "outcome": "It gives no free carriers.", "undoped_gap_eV": 0.908, "gap_change_eV": -0.049, "conduction_edge": {"shift_eV": 0.005, "weight_kept_percent": 98, "on_the_dopant_percent": 1.2}, "valence_edge": {"shift_eV": 0.053, "weight_kept_percent": 96, "on_the_dopant_percent": 3.8}, "gap_between_the_cell's_filled_and_empty_bands_at_the_k_points_run_eV": 0.847, "next_valleys": [{"band": "conduction", "at": "0.33 of the way from Γ to Z", "from_the_edge_when_undoped_eV": 0.179, "change_eV": -0.011}], "conduction_band_at_the_level_that_one_electron_for_each_dopant_would_reach": {"slope_over_the_undoped_band's": 1.0, "at_each_pair_of_k_points": [0.99, 1.0], "with_only_the_seven_nearest_put_down_to_the_array": 0.99, "with_the_array's_own_slowing": 0.99, "weight_kept_percent": 98, "on_the_dopant_percent": 2.2, "mostly_in_its_shell": "s", "on_the_replaced_atom_when_undoped_percent": 1.5}, "scattering_potential_for_electrons_eV_ang3": 40.0}, "r²SCAN, a meta-GGA": {"k_mesh": "6×6×6, shifted off Γ", "spin": "It was run without spin.", "outcome": "It gives no free carriers.", "undoped_gap_eV": 0.553, "gap_change_eV": -0.041, "conduction_edge": {"shift_eV": 0.008, "weight_kept_percent": 97, "on_the_dopant_percent": 1.1}, "valence_edge": {"shift_eV": 0.049, "weight_kept_percent": 96, "on_the_dopant_percent": 3.7}, "gap_between_the_cell's_filled_and_empty_bands_at_the_k_points_run_eV": 0.501, "next_valleys": [{"band": "conduction", "at": "0.33 of the way from Γ to Z", "from_the_edge_when_undoped_eV": 0.189, "change_eV": -0.012}], "conduction_band_at_the_level_that_one_electron_for_each_dopant_would_reach": {"slope_over_the_undoped_band's": 1.0, "at_each_pair_of_k_points": [0.98, 1.0], "with_only_the_seven_nearest_put_down_to_the_array": 0.99, "with_the_array's_own_slowing": 0.98, "weight_kept_percent": 97, "on_the_dopant_percent": 2.4, "mostly_in_its_shell": "s", "on_the_replaced_atom_when_undoped_percent": 1.5}, "scattering_potential_for_electrons_eV_ang3": 44.0}, "TASK, a meta-GGA made for band gaps": {"k_mesh": "6×6×6, shifted off Γ", "spin": "It was run without spin.", "outcome": "It gives no free carriers.", "undoped_gap_eV": 0.757, "gap_change_eV": -0.045, "conduction_edge": {"shift_eV": 0.009, "weight_kept_percent": 97, "on_the_dopant_percent": 1.1}, "valence_edge": {"shift_eV": 0.053, "weight_kept_percent": 96, "on_the_dopant_percent": 3.7}, "gap_between_the_cell's_filled_and_empty_bands_at_the_k_points_run_eV": 0.701, "next_valleys": [{"band": "conduction", "at": "0.33 of the way from Γ to Z", "from_the_edge_when_undoped_eV": 0.254, "change_eV": -0.018}], "conduction_band_at_the_level_that_one_electron_for_each_dopant_would_reach": {"slope_over_the_undoped_band's": 1.0, "at_each_pair_of_k_points": [0.98, 1.0], "with_only_the_seven_nearest_put_down_to_the_array": 0.99, "with_the_array's_own_slowing": 0.98, "weight_kept_percent": 97, "on_the_dopant_percent": 2.7, "mostly_in_its_shell": "s", "on_the_replaced_atom_when_undoped_percent": 1.5}, "scattering_potential_for_electrons_eV_ang3": 58.0}, "LAK, a meta-GGA made for gaps and bonding": {"k_mesh": "6×6×6, shifted off Γ", "spin": "It was run without spin.", "outcome": "It gives no free carriers.", "undoped_gap_eV": 0.929, "gap_change_eV": -0.058, "conduction_edge": {"shift_eV": 0.005, "weight_kept_percent": 97, "on_the_dopant_percent": 1.1}, "valence_edge": {"shift_eV": 0.063, "weight_kept_percent": 95, "on_the_dopant_percent": 4.2}, "gap_between_the_cell's_filled_and_empty_bands_at_the_k_points_run_eV": 0.856, "next_valleys": [{"band": "conduction", "at": "0.33 of the way from Γ to Z", "from_the_edge_when_undoped_eV": 0.156, "change_eV": -0.012}], "conduction_band_at_the_level_that_one_electron_for_each_dopant_would_reach": {"slope_over_the_undoped_band's": 0.99, "at_each_pair_of_k_points": [0.98, 1.0], "with_only_the_seven_nearest_put_down_to_the_array": 0.99, "with_the_array's_own_slowing": 0.98, "weight_kept_percent": 97, "on_the_dopant_percent": 2.5, "mostly_in_its_shell": "s", "on_the_replaced_atom_when_undoped_percent": 1.5}, "scattering_potential_for_electrons_eV_ang3": 45.0}, "agreement": "The methods agree on the number of free carriers. At the undoped lattice the gap narrows in HSE06, r²SCAN, TASK and LAK."}, "run_times": ["PBEsol relaxation of a doped cell in VASP, 12 runs (64 atoms): 166 to 400 s each on 8 vCPUs (AMD EPYC, Intel Xeon).", "r²SCAN relaxation of a doped cell in VASP, 2 runs (64 atoms): 367 to 452 s each on 16 vCPUs (AMD EPYC).", "r²SCAN relaxation of a doped cell in VASP (64 atoms): 667 s on 32 vCPUs (AMD EPYC).", "r²SCAN stress of the doped cell in VASP (64 atoms): 1,760 s on 32 vCPUs (AMD EPYC).", "r²SCAN stress of the undoped cell in VASP (64 atoms): 1,461 s on 32 vCPUs (AMD EPYC).", "r²SCAN bands of the doped cell in VASP (64 atoms): 1,173 s on 32 vCPUs (Intel Xeon).", "r²SCAN bands of the undoped cell in VASP (64 atoms): 530 s on 32 vCPUs (Intel Xeon).", "TASK bands of the doped cell in VASP (64 atoms): 1,067 s on 32 vCPUs (AMD EPYC).", "TASK bands of the undoped cell in VASP (64 atoms): 717 s on 32 vCPUs (Intel Xeon).", "LAK bands of the doped cell in VASP (64 atoms): 861 s on 32 vCPUs (Intel Xeon).", "LAK bands of the undoped cell in VASP (64 atoms): 839 s on 32 vCPUs (Intel Xeon).", "HSE06 bands of the doped cell in VASP (64 atoms): 2,031 s on 32 vCPUs (Intel Xeon).", "HSE06 bands of the undoped cell in VASP (64 atoms): 1,950 s on 32 vCPUs (AMD EPYC)."]}